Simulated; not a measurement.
{"formula": "RbMgH3", "space_group": "P6_3/mmc", "property": "spin–orbit splittings at the band edges", "method": {"name": "r²SCAN with spin–orbit coupling", "program": "dft", "known_error": "In our tests on 11 semiconductors with no atom heavier than tellurium, r²SCAN's split-off energies were typically 5% under the measured ones (in Carrier and Wei, arXiv:cond-mat/0403409), while its gaps are usually too narrow, and its spin splittings have had only one test against measurement (Sakano et al., arXiv:1205.3005)."}, "notes": ["The bands, and so the gap, were made self-consistent with spin–orbit coupling, with no atom moved.", "The crystal has an inversion, which with time reversal keeps every level twofold, so no band's spins are split.", "The remaining notes are on the crystal's structure and ground state.", "The gap in r²SCAN is typically 20 to 30% too narrow, by our tests."], "values": {"r²SCAN_gap_without_the_coupling_eV": 3.26, "r²SCAN_gap_with_the_coupling_eV": 3.26, "valence_top_at": "M", "conduction_bottom_at": "Γ", "valence_spin_splitting_meV": 0, "valence_spin_splitting_coefficient_α_eV_Å": 0, "conduction_spin_splitting_meV": 0, "conduction_spin_splitting_coefficient_α_eV_Å": 0}, "structure": {"cell": {"a": 5.885, "c": 14.271}, "sites": [["Rb", "2b", 0, 0, 0.25], ["Rb", "4f", "1/3", "2/3", 0.0956], ["Mg", "2a", 0, 0, 0], ["Mg", "4f", "1/3", "2/3", 0.654], ["H", "6h", 0.5239, 0.0478, 0.25], ["H", "12k", 0.166, 0.332, 0.5798]], "relaxed_in": "r²SCAN", "starting_structure": "a calculated one from the Materials Project"}, "ground_state": {"method": "r²SCAN", "program": "dft", "energy_above_hull_meV_per_atom": 0, "magnetic_order": "none"}, "notes_on_the_results": {"notes": ["Without the coupling, neither edge is a threefold level that lies clear of the other bands, so no split-off energy is given."]}, "run_times": {"this_property": ["r²SCAN+SOC single point with band energies (30 atoms, 32 k-points, with a search for the band edges over many further k-points): 11 s on 16 vCPUs (AMD EPYC)."]}}